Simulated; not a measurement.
{"formula": "Re2Al", "space_group": "I4/mmm", "property": "relaxed structure and ground state", "method": {"name": "r²SCAN0", "program": "dft", "in_general": "The crystal is relaxed with density functional theory in a plane-wave PAW code, using r²SCAN0, a hybrid of r²SCAN with a quarter of exact exchange, with spin. DFT starts from a learned potential's guess (PET-MAD or PET-OMat) where that lies near the starting structure, and from the starting structure too where the guess goes far. A few collinear magnetic orders are tried wherever a moment survives, and the relaxation keeps the starting symmetry unless such an order lowers it. All this is at 0 K, for perfectly ordered crystals, without zero-point energy, spin–orbit coupling, a Hubbard U or long-range dispersion forces. Here r²SCAN relaxes each crystal first and searches its magnetic orders. r²SCAN0 then relaxes it again on a coarser k-mesh, and its energy is corrected to the usual mesh by the change that r²SCAN shows between the two. In HSE06, where we tested it, that leaves an error of about 2 meV per atom in an insulator, and up to 20 in a metal. Where both functionals give a crystal no moments and a gap of over 0.15 eV, and r²SCAN shows that the coarser mesh displaces its structure, that is corrected in the same way."}, "notes": ["r²SCAN0 began from r²SCAN's result, and ran on a coarser k-mesh. Its energy is corrected to the usual mesh by the change that r²SCAN shows between the two, which in a metal leaves it uncertain by 5 to 20 meV per atom."], "structure": {"cell": {"a": 2.977, "c": 9.446}, "sites": [["Re", "4e", 0, 0, 0.3297], ["Al", "2a", 0, 0, 0]], "relaxed_in": "r²SCAN0", "starting_structure": "a calculated one from the Materials Project", "before_relaxation": {"space_group": "I4/mmm", "cell": {"a": 2.994, "c": 9.54}, "sites": [["Re", "4e", 0, 0, 0.331], ["Al", "2a", 0, 0, 0]]}}, "values": {"volume_Å3_per_atom": 13.95, "density_g_per_cm3": 15.84, "formation_energy_eV_per_atom": -0.422, "band_gap_eV": 0.0, "magnetic_order": "none"}, "notes_on_the_results": {"notes": ["Relaxed Re₂Al: space group I4/mmm, 3 atoms in the primitive cell, 13.95 Å³ per atom, 15.84 g/cm³", "Neighbours: Re has 9 Re (4 at 2.59, 4 at 2.98 and 1 at 3.22 Å) and 4 Al at 2.65 Å [1 more Al at 3.11 Å]. Al has 8 Re at 2.65 Å and 4 Al at 2.98 Å.", "Formation energy: −0.422 eV per atom, from hcp Re (space group P6_3/mmc) and fcc Al (space group Fm-3m).", "Magnetism: no moments. No lower state with moments came from a search in r²SCAN, or from a start with high spins in r²SCAN0.", "r²SCAN had relaxed the crystal to 14.20 Å³ per atom.", "Band gap (r²SCAN0): none, so it is a metal."]}, "run_times": {"this_calculation": ["r²SCAN single point, 6 runs (3 atoms): from 4 s (800 k-points, light settings) to 16 s (6,561 k-points) on 4 vCPUs, summing to 44 s.", "r²SCAN relaxation (3 atoms, 972 k-points, 5 steps): 9 s on 4 vCPUs (AMD EPYC).", "r²SCAN relaxation (3 atoms, 6,561 k-points, 6 steps): 9 s on 16 vCPUs (AMD EPYC).", "r²SCAN0 single point, 3 runs (3 atoms, 512 k-points): from 19 min to 54 min (spin-polarised) on 16 vCPUs (AMD EPYC), summing to 2.0 h.", "r²SCAN0 relaxation (3 atoms, 512 k-points, 5 steps): 56 min on 16 vCPUs (AMD EPYC).", "Together these used 47 vCPU-hours."]}}